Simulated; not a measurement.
{"formula": "Pd7SnP2", "space_group": "I4/mmm", "property": "electric field gradients and quadrupole couplings", "method": {"name": "r²SCAN", "program": "dft", "known_error": "In our tests on 74 crystals, 83 quadrupole couplings of various elements lay typically 10% from the measured ones, and within 25% four times in five, though small ones can be far off."}, "notes": ["The gradients are for atoms at rest. Vzz is the tensor's principal value of largest size. A site's number counts its element's sites in the structure's order.", "Spin–orbit coupling is left out, which can move the gradients at and beside Sn. In our tests it moved some heavy elements' by next to nothing, and Bi's in Bi₂Se₃ by over half."], "caution": "Some of these results are doubtful; see the notes after them.", "values": {"sites": {"Pd1": {"Vzz_1e21_V_per_m2": null}, "Pd2": {"Vzz_1e21_V_per_m2": null}, "Pd3": {"Vzz_1e21_V_per_m2": null}, "Sn": {"Vzz_1e21_V_per_m2": 0.41, "asymmetry": 0.0}, "P": {"Vzz_1e21_V_per_m2": 0.49, "asymmetry": 0.0, "Vzz_axis": "along c"}}}, "structure": {"cell": {"a": 3.986, "c": 19.543}, "sites": [["Pd", "2a", 0, 0, 0], ["Pd", "4d", 0, 0.5, 0.25], ["Pd", "8g", 0, 0.5, 0.1061], ["Sn", "2b", 0, 0, 0.5], ["P", "4e", 0, 0, 0.1737]], "relaxed_in": "r²SCAN", "starting_structure": "a calculated one from the Alexandria database"}, "ground_state": {"method": "r²SCAN", "program": "dft", "energy_above_hull_meV_per_atom": 16, "magnetic_order": "none"}, "notes_on_the_results": {"notes": ["In 10²¹ V/m², Vzz comes out as −5.64 (asymmetry 0.00) at Pd1, −0.42 (asymmetry 0.00) at Pd2 and −0.73 (asymmetry 0.91) at Pd3. That isn't given as a value, since it's what is left of large parts that cancel, on which our codes have disagreed.", "By Löwdin's projections, P's p orbital along the axis of Vzz holds 1.20 electrons, and the two across it 1.20 each on average. These counts move charge from anions to cations, so they compare only between sites with like neighbours, and to about 0.03 electron. In our tests an imbalance of under 0.2 electron followed the gradient poorly.", "At Sn, a coarser mesh of k-points may change the gradient by up to a quarter, or by 0.04 × 10²¹ V/m² where it is small.", "Where the asymmetry is near 1, Vzz's sign and axis say little."]}, "run_times": {"this_property": ["r²SCAN single point with electric field gradients, 2 runs (10 atoms): 10 s (1,600 k-points) and 14 s (2,700 k-points) on 16 vCPUs (AMD EPYC).", "r²SCAN single point (10 atoms, 675 k-points): 24 s on 4 vCPUs (AMD EPYC).", "Together these used 8.0 vCPU-minutes."]}}